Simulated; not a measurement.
{"step": "CCHC(C)CHO* + O* → CCHC(C)CO* + OH*", "face": "Ru(10-11)", "about": "Part of a network of reactions for the thermal atomic layer deposition of Ru on itself. The slab was cut from the crystal at rev-vdW-DF2's lattice (a = 2.711, c = 4.276 Å), and is 6.5 Å thick, with its lowest 50% of atoms held. In rev-vdW-DF2 its surface energy is 10% above that of the lowest face that was tried, (0001). In rev-vdW-DF2's tests of this slab with Cl, CO and an adatom, a finer k-mesh than the energies' moved an energy of adsorption by up to 0.02 eV (1.0%), a wider cell (where the site was the same) by 0.008 eV (0.4%), and more held layers by 0.09 eV (4.8%), where the percentages are of those energies' mean size.", "method": "Plane-wave PAW DFT in our DFT code. rev-vdW-DF2 made the structures and vibrations, from starts that learned potentials proposed, and r²SCAN+rVV10, optB88-vdW and RPBE are single points on those structures. optB88-vdW is close kin to rev-vdW-DF2, so their agreement shows little, and RPBE has no dispersion, so it binds large fragments too weakly. A star marks what is adsorbed. Each fragment is alone in its cell on a clean face, where a film that grows is crowded and rough. Energies are electronic, with no zero-point energy unless they say so. The slab is Ru56, with its lowest 28 atoms held, in a cell of 0.93 nm² by 22.5 Å, with a dipole correction. Its k-mesh is 2×2 shifted for structures and 3×3 for energies, which are extrapolated from a Gaussian smearing of 0.2 eV. Each energy had a search for lower electronic states. rev-vdW-DF2's also tested for a magnet, and the other methods have spin only where it found one. Wavenumbers are with the slab held still, so by the reduced mass the stretch of a bond to one of its atoms is too low, by up to about half where that atom is much the lighter. Reactants and products are each at their lowest found, and apart, from runs that aren't among those timed here. Atoms count as bonded within 1.22 times the sum of their covalent radii plus 0.1 Å, and hollows of different stacking aren't told apart.", "search": "The learned potential PET-MAD began 18 scans and 40 guesses with the bonds half made, and refined the lowest, which it also tried at 24 other places. Another learned potential climbed from 32 copies of the lowest tops. DFT tried 2 of the lowest paths, and a lower one may exist. Moves between sites and conformers are taken to be faster than the step. One calculator jumped between all these structures, which is the likely cause of any warning on its trajectory's energy.", "known_errors": ["Against 15 barriers of small molecules on Ru, Rh, Ir and NiAl, derived from measurements (three are those of functionals that match molecular beams, one of them RPBE), the mean absolute error was 0.41 eV (46% of the mean size) in rev-vdW-DF2, 0.50 (55%) in r²SCAN+rVV10, 0.35 (39%) in optB88-vdW and 0.16 (18%) in RPBE. On average rev-vdW-DF2 put the 7 from the gas 0.56 eV (77%) too low, the 5 splittings on the surface 0.29 eV (31%) too low and the 3 recombinations 0.28 eV (22%) too high. In rev-vdW-DF2, 29 differences between them of over 0.2 eV (0.87 on average) were 58% off, and 86% had the right sign. So rev-vdW-DF2 missed our pass mark (0.2 eV and 25%, with differences under 50% off and 85% right in sign). RPBE met it. Trends between faces are barely tested. No measured case had a halogen, a precursor or a large ligand, or was on Mo or a silicide.", "A random 162 steps were searched again on PET-MAD alone, about three times as hard and from another seed. In rev-vdW-DF2 its top was over 0.1 eV lower (about 14% of a typical barrier) in 24, and that much higher in 11. Only 10 of the lower ones were converged saddles that lead to the products, and those were at most 0.5 eV lower.", "As a test of the program alone, VASP made r²SCAN+rVV10 single points on the same structures for 1099 steps of smaller fragments without spin. Its barriers differed from our DFT code's by a mean 0.004 eV (0.6% of their mean size), and by at most 0.03."], "outcome": "The top is a saddle that was converged on DFT's forces, with a negative curvature along its mode. DFT relaxations from its two sides gave the structures before and after it. Those could stop at 0.05 eV/Å, so either may be a shelf and no true minimum.", "top_above_the_reactants_eV": {"rev-vdW-DF2": 1.58, "r²SCAN+rVV10": 1.66, "optB88-vdW": 1.66, "RPBE": 1.76, "range": "0.18 eV, 11% of their mean size (0.08 eV without RPBE)"}, "reaction_energy_eV": {"rev-vdW-DF2": 0.66, "r²SCAN+rVV10": 0.65, "optB88-vdW": 0.74, "RPBE": 0.66, "range": "0.09 eV, 13% of their mean size (0.09 eV without RPBE)", "signs": "agree"}, "rates": {"about": "By transition-state theory, at kT/h over the highest in free energy of the top and the two sides, with no tunnelling, diffusion or count of equivalent paths. Where two fragments meet, a constant is per site, and is to be multiplied by both coverages. The adsorbate's atoms vibrate harmonically on a rigid slab, with imaginary modes and those under 50 cm⁻¹ raised to that, which understates the entropy of what is loosely bound.", "°C": [200, 300, 400], "forward": {"rev-vdW-DF2_zero_point_change_to_the_top_eV": -0.16, "rev-vdW-DF2_prefactor_over_the_top_at_300_°C_per_s": "2.8e+12", "log10_rate_constant_per_s": {"rev-vdW-DF2": [-2.7, 0.0, 1.9], "r²SCAN+rVV10": [-3.5, -0.7, 1.3], "optB88-vdW": [-3.5, -0.7, 1.3], "RPBE": [-4.6, -1.6, 0.6], "range": [1.9, 1.6, 1.3], "range_without_RPBE": [0.8, 0.7, 0.6]}}, "backward": {"rev-vdW-DF2_zero_point_change_to_the_top_eV": -0.11, "rev-vdW-DF2_prefactor_over_the_top_at_300_°C_per_s": "5.7e+11", "log10_rate_constant_per_s": {"rev-vdW-DF2": [3.1, 4.6, 5.6], "r²SCAN+rVV10": [2.2, 3.8, 5.0], "optB88-vdW": [3.1, 4.6, 5.6], "RPBE": [1.2, 3.0, 4.3], "range": [1.9, 1.6, 1.3], "range_without_RPBE": [0.9, 0.8, 0.6]}}}, "in_rev-vdW-DF2": {"apart": {"CCHC(C)CHO*": "C to 3 Ru; C to 1 Ru (×2); C to 4 Ru; O to 1 Ru", "O*": "O to 3 Ru", "CCHC(C)CO*": "C to 4 Ru (×2); C to 1 Ru (×3)", "OH*": "O to 3 Ru"}, "along_the_path": {"before": {"eV_against_the_top_on_the_structures_mesh": -1.29, "parting_C6–H7_Å": 1.1, "forming_H7–O9_Å": 2.98, "bonded": "C to 3 Ru; C to 1 Ru (×3); C to 4 Ru; O to 1 Ru; O to 3 Ru"}, "top": {"eV_against_the_top_on_the_structures_mesh": 0.0, "parting_C6–H7_Å": 1.49, "forming_H7–O9_Å": 1.15, "bonded": "C to 3 Ru; C to 1 Ru (×3); C to 4 Ru; O to 1 Ru; O to 2 Ru"}, "after": {"eV_against_the_top_on_the_structures_mesh": -0.19, "parting_C6–H7_Å": 2.28, "forming_H7–O9_Å": 0.98, "bonded": "C to 3 Ru; C to 1 Ru (×3); C to 4 Ru; O to 1 Ru; O to 2 Ru"}}, "at_the_top": {"bonds_to_the_slab_Å": {"C1–Ru(s)": [1.99, 2.01, 2.13], "C2–Ru(s)": [2.28], "C4–Ru(s)": [2.21], "C5–Ru(s)": [2.13, 2.15, 2.19, 2.21], "C6–Ru(s)": [2.15], "O8–Ru(s)": [2.07], "O9–Ru(s)": [1.98, 2.04]}, "own_bonds_Å": {"C1–C2": 1.41, "C2–H3": 1.09, "C2–C4": 1.49, "C4–C5": 1.48, "C4–C6": 1.47, "C6–O8": 1.31, "H7–O9": 1.15}, "bader_charge_e": -2.11, "bader_charges_e": {"C1": -0.47, "C2": -0.08, "H3": 0.09, "C4": -0.05, "C5": -0.53, "C6": 0.4, "H7": 0.45, "O8": -1.01, "O9": -0.91}, "work_function_eV": {"clean": 5.2, "with_it": 5.27}, "d_band_centre_of_the_bonded_atoms_when_clean_eV": -1.38, "largest_move_of_a_slab_atom_Å": 0.15, "wavenumbers_cm-1": "1161i 184 220 278 315 336 341 368 380 441 486 504 525 538 572 631 674 773 836 1027 1078 1143 1163 1228 1309 1322 3044", "structure_Å": "C1 0.00 0.00 1.25; C2 -0.09 1.17 2.04; H3 0.55 1.40 2.89; C4 -1.29 2.01 1.77; C5 -2.38 1.48 0.93; C6 -1.10 3.47 1.74; H7 -2.46 4.08 1.77; O8 0.07 4.00 1.99; O9 -3.57 4.22 1.51; Ru(s) -1.27 0.06 -0.31; Ru(s) 1.03 1.44 0.07; Ru(s) 0.95 -1.31 0.09; Ru(s) -1.24 2.80 -0.29; Ru(s) -3.92 2.76 0.12; Ru(s) -3.87 0.10 0.06; Ru(s) 0.97 4.20 0.14; Ru(s) -3.91 5.56 0.09"}}, "run_times": ["a search for a fragment's poses with the learned potential PET-MAD (64 atoms): 626 s on 16 vCPUs (Intel Xeon).", "a search for a step's saddles with the learned potential PET-MAD (65 atoms): 1,128 s on 16 vCPUs (AMD EPYC).", "rev-vdW-DF2 search for a saddle and its ends in our DFT code, with the learned potential PET-MAD choosing the steps (65 atoms): 520 s on 16 vCPUs (AMD EPYC).", "rev-vdW-DF2 relaxation of a slab in our DFT code (56 atoms): 27 s on 16 vCPUs (AMD EPYC).", "rev-vdW-DF2 single point on a slab in our DFT code, with a search for lower electronic states, 3 runs (56 to 65 atoms): 19 to 221 s each on 16 vCPUs (AMD EPYC).", "r²SCAN+rVV10 single point on a slab in our DFT code, with a search for lower electronic states, 2 runs (56 to 65 atoms): 134 to 349 s each on 16 vCPUs (AMD EPYC, Intel Xeon).", "optB88-vdW single point on a slab in our DFT code, with a search for lower electronic states, 2 runs (56 to 65 atoms): 41 to 45 s each on 16 vCPUs (AMD EPYC, Intel Xeon).", "RPBE single point on a slab in our DFT code, with a search for lower electronic states, 2 runs (56 to 65 atoms): 65 to 89 s each on 16 vCPUs (Intel Xeon).", "searches for saddles and their ends with a learned potential, and not DFT (65 atoms): 38 s on one shared H100.", "rev-vdW-DF2 force constants of an adsorbate by finite differences in our DFT code, 2 runs (65 atoms): 330 to 705 s each on 16 vCPUs (AMD EPYC, Intel Xeon)."]}